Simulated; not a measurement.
{"formula": "IrTe2", "space_group": "P-3m1", "property": "phonon-limited electrical resistivity", "method": {"name": "Harmonic phonons and their coupling to the electrons by linear response in r²SCAN, without spin–orbit coupling, and then the Boltzmann equation, whose result our own script scales to the converged plasma energy", "program": "dft", "known_error": "In our tests it gave 0.35 to 1.6 times the measured resistivities of 37 compounds, and typically 0.85 times."}, "notes": ["The mesh of phonons stands for a supercell 12 Å wide. The electrons' smearing of 0.4 eV, with which the phonons were calculated, can hide a weak charge-density wave. For the sums over the Fermi surface, the phonons and their coupling were interpolated onto a much denser mesh.", "The resistivity that is given without an axis is the inverse of the conductivity's mean over directions, the mean free path is a mean too, and the plasma energy a root mean square.", "Spin–orbit coupling is left out, which may matter with Ir.", "In our tests on 20 superconductors, λ in r²SCAN was typically 1.5 times the value inferred from experiment.", "The remaining notes are on the crystal's structure and ground state.", "A real form can lie above another if it is made at high pressure or temperature. DFT can also misrank two forms, as r²SCAN puts rutile above anatase, and hcp Co above bcc."], "caution": "Some of these results are doubtful; see the notes after them.", "values": {"resistivity_300K_microohm_cm": 45, "resistivity_by_axis_300K_microohm_cm": {"a": 38, "c": 78}, "resistivity_rise_300K_percent_per_K": 0.35, "resistivity_77K_microohm_cm": 9.2, "resistivity_of_8nm_wire_along_best_of_three_axes_300K_microohm_cm": 53, "current_weighted_mean_free_path_300K_nm": 3.7, "drude_lifetime_300K_fs": 4.8, "electronic_thermal_conductivity_by_wiedemann_franz_300K_W_per_m_K": 16, "plasma_energy_eV": 4.8, "plasma_energy_by_axis_eV": {"a": 5.2, "c": 3.7}, "root_mean_square_fermi_speed_1e6_m_per_s": 0.6, "states_of_both_spins_at_fermi_level_per_eV_per_atom": 0.61, "electron_phonon_coupling_lambda": 0.91, "transport_electron_phonon_coupling": 0.89, "phonon_energy_below_which_half_of_the_transport_coupling_lies_meV": 9.4, "phonon_energy_below_which_half_of_the_resistivity_at_77K_lies_meV": 8.5}, "measured": ["Measured: plasma energy 4.84 eV (roughly, in the basal plane, at 300 K, by optical reflectance, on a single crystal).", "Measured: plasma energy 4.84 eV (single crystal, in the basal plane, 300 K, reflectance).", "Measured on IrTe2 (C2/m): resistivity 120 μΩ cm (polycrystal, 300 K, PPMS resistivity)."], "structure": {"cell": {"a": 3.942, "c": 5.427}, "sites": [["Ir", "1a", 0, 0, 0], ["Te", "2d", "1/3", "2/3", 0.2519]], "relaxed_in": "r²SCAN+rVV10", "starting_structure": "a calculated one from the Materials Project"}, "ground_state": {"method": "r²SCAN+rVV10", "program": "dft", "energy_above_hull_meV_per_atom": 37, "magnetic_order": "none"}, "notes_on_the_results": {"notes": ["The values aren't for the structure given, but for the one to which it relaxes again in r²SCAN without dispersion forces, where its volume is 3.0% larger.", "The density of states is averaged over much less than 0.1 eV, and a mean over that range differs from it.", "In μΩ cm, the resistivity is 1207 times the transport coupling, λ_tr, over the square of the plasma energy in eV, times 0.98 for how fully 300 K excites the phonons, and times 0.98 for the rest: the current favours the states that scatter least, and the bands change within kT of the Fermi level. The rise with temperature and the value at 77 K are by Ziman's formula, which at 77 K lay 10 to 80% above the full Boltzmann equation in our tests.", "The wire is a square one along a, the best of three directions at right angles, whose walls scatter every electron diffusely. Wires in other directions may differ: in our two tests on cubic metals, they gave up to 7% more in NiAl, and about twice as much in ReO₃.", "The mean free path isn't scaled to the converged plasma energy, and its convergence with the mesh for the Fermi surface wasn't checked. With an eighth of the points on the mesh for the Fermi surface, the resistivity comes out within 1%, and the wire's differs by 1%. The full mesh's density of states is within 3% of the converged one. The phonons' own mesh wasn't refined. At q = (0.5, 0, 0) and q = (0.5, 0, 0.5) in the reciprocal axes of the cell that is given, where a distortion would double the primitive cell, the phonons are merely interpolated, so an instability there could be missed.", "The remaining notes are on the crystal's structure and ground state.", "The crystal lies 37 meV per atom above another structure of this formula, one from the Materials Project in space group C2/m."]}, "run_times": {"this_property": ["r²SCAN single point (3 atoms, 144 k-points): 6 s on 4 vCPUs (Intel Xeon).", "r²SCAN relaxation (3 atoms, 700 k-points, 5 steps): 16 s on 4 vCPUs (Intel Xeon).", "r²SCAN relaxation (3 atoms, 3,468 k-points, 5 steps): 10 s on 16 vCPUs (AMD EPYC).", "r²SCAN DFPT electron–phonon coupling with its ground state, Boltzmann resistivity and Eliashberg equations (3 atoms, 486 k-points, 18-point q-mesh, 9,216-point fine k- and q-mesh): 8.7 min on 16 vCPUs (AMD EPYC).", "Together these used 2.4 vCPU-hours."]}}